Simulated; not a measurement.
{"formula": "Sc4Pd2ZnGa", "space_group": "R-3m", "property": "orbital make-up of the electronic states", "method": {"name": "r²SCAN, with Löwdin's projections of the states", "program": "our DFT code", "known_error": "In our tests on 61 crystals, our DFT code and VASP agreed within 0.05 eV on a centre and 1 point on a share nine times in ten, but another choice of orbitals often changes a share by 10 to 60% of itself, and typically moves a centre by 0.1 eV, or by 0.3 for an early metal's d and 0.7 for a metal's p."}, "notes": ["Our DFT code projects the states on free atoms' orbitals, made orthogonal by Löwdin's method, and our own script averages over energy, so counts and shares are approximate.", "A shell's centre is the mean energy of the middle 80% of its filled states, over all its element's atoms, and its marks are the means around their 10% and 90% points. Its count includes its share of the bonds, so a formally empty shell has one too.", "In our tests against measurement (in arXiv:1505.05245 and arXiv:2007.11150), r²SCAN put the d states of Zn and Cd 1.6 to 3.2 eV too high.", "Energies are from the Fermi level, and states are counted down to −12 eV, or −17 for Sc 3d, Zn 3d, Ga 4s and Ga 4p. A shell may have gaps between its marks, so its centre is a mean and needn't be a level. Weight in a distant band can pull a mark far out, and the centre too.", "Densities of states are of both spins, and are converged to about 5%, except beside narrow peaks and in dips. Those at the Fermi level are averaged over about 0.1 eV, so beside a steep edge they take in its tail.", "The rest of the states lies in shells that aren't named, such as most elements' outer s, or in no orbital, as between the atoms. Most metals' empty p shells aren't projected on, so their neighbours' counts and shares take in part of that weight.", "The d shell of Sc is wide enough to take in part of the neighbours' states, so its weight in the filled states and at the Fermi level can be too high."], "structure": {"cell": {"a": 4.693, "c": 23.018}, "sites": [["Sc", "6c", 0, 0, 0.1246], ["Sc", "6c", 0, 0, 0.3746], ["Pd", "6c", 0, 0, 0.2505], ["Zn", "3a", 0, 0, 0], ["Ga", "3b", 0, 0, 0.5]], "relaxed_in": "r²SCAN", "starting_structure": "a calculated one from the Alexandria database"}, "values": {"filled_shells": {"Sc 3d": {"electrons_per_atom": 1.8, "centre_eV": -2.04, "lower_mark_eV": -4.7, "upper_mark_eV": -0.3}, "Pd 4d": {"electrons_per_atom": 9.3, "centre_eV": -3.6, "lower_mark_eV": -4.1, "upper_mark_eV": -2.6}, "Zn 3d": {"electrons_per_atom": 9.9, "centre_eV": -7.4, "lower_mark_eV": -7.4, "upper_mark_eV": -7.4}, "Ga 4s": {"electrons_per_atom": 1.3, "centre_eV": -6.56, "lower_mark_eV": -7.8, "upper_mark_eV": -2.4}, "Ga 4p": {"electrons_per_atom": 2.8, "centre_eV": -2.32, "lower_mark_eV": -4.4, "upper_mark_eV": -0.6}}, "states_at_the_fermi_level_per_eV_per_atom": 0.6, "mean_states_per_eV_per_atom_in_ranges_from_the_fermi_level": {"−1.5 to 0 eV": 0.58, "−0.3 to 0 eV": 0.6, "0 to 0.3 eV": 0.63, "0 to 1.5 eV": 1.02}, "shares_at_the_fermi_level_percent": {"Sc 3d": 58, "Pd 4d": 10, "Ga 4p": 9, "Ga 4s": 1, "the rest": 23}, "states_at_the_fermi_level_per_eV_per_atom_of_its_element": {"Sc 3d": 0.7, "Pd 4d": 0.24, "Zn 3d": 0.01, "Ga 4s": 0.027, "Ga 4p": 0.42}}, "ground_state": {"method": "r²SCAN", "program": "our DFT code", "energy_above_hull_meV_per_atom": 23, "magnetic_order": "none"}, "notes_on_the_results": {"notes": ["Within 1.5 eV of the Fermi level the density of states, per eV and atom and averaged over about 0.1 eV, is highest (1.75) at +0.65 eV. It stays above half of that from +0.43 to +0.83 eV. Within 1.5 eV of the Fermi level it is lowest (0.44) at −0.45 eV."]}, "run_times": {"this_property": ["Our DFT code, r²SCAN single point with density of states (8 atoms, 9×9×9 k-mesh, 16×16×16 k-mesh for the density of states): 25 s on 16 vCPUs (AMD EPYC)."]}}